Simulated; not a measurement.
{"series": "Core levels after adsorption of CF2 on amorphous Al₂O₃", "what_changes": "how the surface is ended", "about": "These values are gathered from the members' own records, and the series may have further members that aren't given here. A pair of members is compared in the methods that have both. The methods disagree on it if two put it in opposite orders, each by more than any stated margin, and it's otherwise too close to tell if one is within that margin. Signs are counted likewise. A percentage is null where the mean size is within the margin. Agreement between methods doesn't show that they're right.", "quantities": [{"quantity": "F 1s binding energy from the clean face's vacuum level, in eV", "methods_and_checks": ["Plane-wave PAW DFT in VASP 6.6.1, as the difference of total energies with and without a core hole, corrected on a surface for the hole's periodic images. Each functional takes the same structure, which r²SCAN+rVV10 in our DFT code relaxed, mostly from a learned potential's proposal. Each element's binding energies are tied to one measured line, so the functionals' agreement on their size shows little, and it's their changes between members that test them. The runs have a frozen core, and on our test molecules r²SCAN's 2p shifts of Al, Si, P and S were on average 6 to 7% larger than all-electron PySCF's, by up to 0.6 eV, and some metals' were off by as large a share or more. A small shift whose initial- and final-state parts nearly cancel can be off by a larger one. A member with unlike atoms of an element gives the sort that its note names. Unless the quantity names an element, that atom can be of another element from one member to the next, as the one that binds comes first. Outside metals each face has its own zero, its vacuum level, so a change of binding energy between faces includes that of their potentials, and spectra wouldn't show it as it stands. Members can differ in their site and coverage, and their own records have the known errors."], "members": [{"member": "amorphous Al₂O₃ with 7.2 F per nm²", "note": "1s of F in CF2, bonded to C; its own record has a doubt; its sort is unchecked against measurements. Its energy was slow to settle, probably as electrons drifted into a level that the hole pulls down, so every functional's value may include some or all of that transfer. Its values, but for PBEsol's, are from a second start, which stops sooner, with less transfer of electrons, and where a transfer is real the first may be the better.", "HSE06": 696.5}, {"member": "amorphous Al₂O₃ with 7.2 OH per nm²", "note": "1s of F in CF2, bonded to C; its sort is unchecked against measurements", "r²SCAN": 690.94, "HSE06": 690.93, "PBEsol": 690.94}]}, {"quantity": "shift from free CF2's F bonded to C, in eV", "methods_and_checks": ["Plane-wave PAW DFT in VASP 6.6.1, as the difference of total energies with and without a core hole, corrected on a surface for the hole's periodic images. Each functional takes the same structure, which r²SCAN+rVV10 in our DFT code relaxed, mostly from a learned potential's proposal. Each element's binding energies are tied to one measured line, so the functionals' agreement on their size shows little, and it's their changes between members that test them. The runs have a frozen core, and on our test molecules r²SCAN's 2p shifts of Al, Si, P and S were on average 6 to 7% larger than all-electron PySCF's, by up to 0.6 eV, and some metals' were off by as large a share or more. A small shift whose initial- and final-state parts nearly cancel can be off by a larger one. A member with unlike atoms of an element gives the sort that its note names. Unless the quantity names an element, that atom can be of another element from one member to the next, as the one that binds comes first. Outside metals each face has its own zero, its vacuum level, so a change of binding energy between faces includes that of their potentials, and spectra wouldn't show it as it stands. Members can differ in their site and coverage, and their own records have the known errors."], "members": [{"member": "amorphous Al₂O₃ with 7.2 F per nm²", "note": "1s of F in CF2, bonded to C; counted from free CF2's F bonded to C; its own record has a doubt; its sort is unchecked against measurements. Its energy was slow to settle, probably as electrons drifted into a level that the hole pulls down, so every functional's value may include some or all of that transfer. Its values, but for PBEsol's, are from a second start, which stops sooner, with less transfer of electrons, and where a transfer is real the first may be the better.", "HSE06": 1.04}, {"member": "amorphous Al₂O₃ with 7.2 OH per nm²", "note": "1s of F in CF2, bonded to C; counted from free CF2's F bonded to C; its sort is unchecked against measurements", "r²SCAN": -4.55, "HSE06": -4.53, "PBEsol": -4.59}]}, {"quantity": "shift from the substrate's own line, of a surface atom that the species has changed, in eV", "methods_and_checks": ["Plane-wave PAW DFT in VASP 6.6.1, as the difference of total energies with and without a core hole, corrected on a surface for the hole's periodic images. Each functional takes the same structure, which r²SCAN+rVV10 in our DFT code relaxed, mostly from a learned potential's proposal. Each element's binding energies are tied to one measured line, so the functionals' agreement on their size shows little, and it's their changes between members that test them. The runs have a frozen core, and on our test molecules r²SCAN's 2p shifts of Al, Si, P and S were on average 6 to 7% larger than all-electron PySCF's, by up to 0.6 eV, and some metals' were off by as large a share or more. A small shift whose initial- and final-state parts nearly cancel can be off by a larger one. A member with unlike atoms of an element gives the sort that its note names. Unless the quantity names an element, that atom can be of another element from one member to the next, as the one that binds comes first. Outside metals each face has its own zero, its vacuum level, so a change of binding energy between faces includes that of their potentials, and spectra wouldn't show it as it stands. Members can differ in their site and coverage, and their own records have the known errors."], "members": [{"member": "amorphous Al₂O₃ with 7.2 F per nm²", "note": "2p3/2 of surface Al bonded to F and 4 O, and to C of the species; its sort is unchecked against measurements", "r²SCAN": 0.6, "HSE06": 0.6, "PBEsol": 0.52}, {"member": "amorphous Al₂O₃ with 7.2 OH per nm²", "note": "2p3/2 of surface Al bonded to 3 O, and to C of the species; its sort is unchecked against measurements", "r²SCAN": -0.4, "HSE06": -0.36, "PBEsol": -0.35}], "agreement": {"margin": 0.1, "all methods": {"on_each_member's_sign": {"agree": 2, "disagree": 0}, "on_each_pair's_order": {"agree": 1, "disagree": 0}}, "HSE06 against r²SCAN": {"on_each_member's_sign": {"agree": 2, "disagree": 0}, "on_each_pair's_order": {"agree": 1, "disagree": 0}, "mean_difference": 0.02, "mean_absolute_difference_as_percent_of_the_mean_size": 4.0, "mean_absolute_difference_in_changes_between_members_as_percent_of_their_mean_size": 4.0}, "PBEsol against r²SCAN": {"on_each_member's_sign": {"agree": 2, "disagree": 0}, "on_each_pair's_order": {"agree": 1, "disagree": 0}, "mean_difference": -0.015, "mean_absolute_difference_as_percent_of_the_mean_size": 13.0, "mean_absolute_difference_in_changes_between_members_as_percent_of_their_mean_size": 13.0}}}]}